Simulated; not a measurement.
{"formula": "Li5MnO4", "space_group": "P-1", "property": "Bader charges", "method": {"name": "r²SCAN+U (U = 1.7 eV on Mn), with Bader's analysis of the density", "program": "our DFT code", "known_error": "In our tests on over 100 crystals, our DFT code's and VASP's mean charges of an element differed by 0.01 e in the median, and by about 0.3 e at most, in perchlorates, where our DFT code's match a calculation with all the electrons."}, "notes": ["A Bader charge is not an oxidation state: in a salt it's usually smaller, and in an alloy it also counts how the atoms share the space.", "Our own script averages the atoms' charges, and gives any maximum of the density on a bond between two like atoms of a non-metal or metalloid to those atoms.", "The remaining notes are on the crystal's structure and ground state.", "In our tests on oxides, the gap in r²SCAN with a U missed measured ones by 0.5 eV on average, and was about as often too wide as too narrow.", "r²SCAN+U can choose the wrong magnetic order, or give one to a crystal that really has none."], "structure": {"cell": {"a": 3.26, "b": 5.099, "c": 5.218, "alpha": 85.23, "beta": 82.85, "gamma": 83.74}, "sites": [["Li", "1a", 0, 0, 0], ["Li", "2i", 0.0091, 0.6247, 0.671], ["Li", "2i", 0.4816, 0.6562, 0.1549], ["Mn", "1f", 0.5, 0, 0.5], ["O", "2i", 0.0627, 0.2335, 0.6731], ["O", "2i", 0.4657, 0.7498, 0.8006]], "relaxed_in": "r²SCAN+U (U = 1.7 eV on Mn)", "starting_structure": "a guess, made by putting other elements into another crystal's structure, and relaxing or resizing it with learned potentials"}, "values": {"mean_charges_e": {"Li": 0.88, "Mn": 1.71, "O": -1.52}, "mean_basin_volumes_Å3": {"Li": 2.8, "Mn": 8.8, "O": 15.6}}, "ground_state": {"method": "r²SCAN+U", "program": "our DFT code", "energy_above_hull_meV_per_atom": 14, "magnetic_order": "antiferromagnetic"}, "run_times": {"this_property": ["Our DFT code, r²SCAN+U single point with Bader charges (20 atoms, 240 k-points, spin-polarised): 26 s on 16 vCPUs (Intel Xeon)."]}}